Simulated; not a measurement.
{"film": "amorphous In–Ga–Zn oxide (In:Ga:Zn = 4:2:3)", "defect": "one added H", "series": "Added H atoms in amorphous In–Ga–Zn oxide (In:Ga:Zn = 4:2:3), from site to site", "method": "Plane-wave PAW DFT in our DFT code, at the one k-point (¼, ¼, ¼) and at the film's own fixed lattice. r²SCAN found the structures, with the middle of a smooth cutoff at 330 eV in the searches and then at 540 eV. HSE06, DD-PBE0 and HISS are single points at those structures, at 510 eV. DD-PBE0 has 1/ε∞ = 0.267 of exact exchange, by the film's calculated ε∞, and HISS is a double range-separated hybrid. An even number of electrons was relaxed without spin, and then tested for a lower magnetic state in r²SCAN, but in the hybrids only at saddles with a narrow gap. \"HSE06, relaxed\" is no single point, but has each structure converged again in HSE06. At each charge DFT relaxed starting structures about the site, and for a full shell that stayed there a learned potential proposed more. The lowest form at the site was taken, which needn't be the lowest in the cell. Where hops were searched, it then settled, step by step, into any lower minimum that it reaches with its electrons kept, either over less than 0.2 eV or, if that minimum is no hop away, by a way no higher than its lowest hop. Values are for the settled form unless they say otherwise. H was searched throughout one sphere, of radius 3.5 Å about an O, so its forms lie at different places. At +1 it's a hydroxyl. At −1 it was searched as H⁻ on metal, and separately as a hydroxyl beside two electrons that metals trap within 4.2 Å of the H, and a level takes the lower of those in each method unless it says otherwise. That second search mostly began by drawing two metals together as the O between them made way. It had no learned potential, hops or settling, so how fast its form arises is unknown, and charge 0 wasn't started from it. A hop moves an O or H by over 1.5 Å to another site, or changes what an H is bonded to. It keeps any trapped electrons at every minimum and saddle on its way, and in r²SCAN has a barrier back of at least 0.15 eV. Its barrier is r²SCAN's highest saddle over the start, with no zero-point energy or correction for images. Where it has several, those within 0.1 eV of that one were tested too, and some lower ones, as where its prefactor is large. Its rate adds the waiting time over any of them that lengthens the wait by a quarter or more in some method. An untested one may still be the slowest. A rate is along that one way, and counts no time in any minimum but the start. A hop's end may fall further. A single hop may be undone, so these aren't the activation energies of diffusion. Climbing-image nudged elastic bands (NEBs) ran towards the likeliest neighbouring minima. A saddle was sought at each hump, and any that converged was relaxed down both sides, until saddles, or NEBs with no hump, joined the two ends, or a few rounds had run. The lowest hops found are given, with each sort of end in turn. Rates are from harmonic transition-state theory with quantum modes and no thermal expansion, times Skodje and Truhlar's tunnelling factor for a parabolic barrier. A prefactor is one saddle's rate divided by exp(−barrier/kT), so it includes the zero-point energy, which the barrier leaves out. Every method's rate has r²SCAN's prefactor, in which any other mode within 15 cm⁻¹ of zero counts as 15. The modes are the whole cell's, at the lower cutoff. Structures and charges are r²SCAN's. In, Ga and Zn count as bonded to O within 2.65, 2.35 and 2.5 Å, and to H within 2.45, 2.2 and 2.25. A bond to O is broken or made if it passes that by 0.15 Å on both sides. Coordinates are in Å from the O, the vacant site, the H or the middle of two H.", "film's_making": "The film is modelled by 6 cubic, periodic and stoichiometric cells of 168 atoms, with no surface and no hydrogen of their own. A learned potential cooled each from a melt, at 10 K/ps from 1,900 to 700 K, at no pressure. 2 more of this film's cells were dropped for beginning to crystallise. r²SCAN relaxed the cells to zero pressure, though a cube keeps a shear stress of about 1 GPa, and aged them: it put a vacancy (neutral, and +2) or a proton at each O, or a hydride beside each metal atom, relaxed, undid that and relaxed again, and kept any form that was over 0.04 eV lower with no O–O or metal–metal bond. A wider search can still find lower ones. A sputtered or ALD film isn't made so, and its structure may differ.", "known_errors": "At 34 sites r²SCAN's search was repeated with twice the effort and another seed. Of their 50 lowest barriers, 37 stayed within 0.05 eV. The rest moved by a median of 24%, and three several-fold, mostly as the defect began in another form. At the full cutoff and with opposite finite differences, 12 hops' r²SCAN prefactors moved by 0.08 of a decade (root mean square; 20%), but the harmonic approximation itself wasn't tested. Converged again in cells eight times as large, in r²SCAN at the lower cutoff, 61 barriers moved by 0.10 eV (root mean square; 12% of their mean), and most where the defect rearranges the film widely. Nine more had saddles whose filled level lay over r²SCAN's conduction edge or within 0.3 eV of it, and at least four of those ionised. Even with their electrons kept at the defect, the nine fell by 25% on average (17% in HSE06 at those structures), and two by over 75%. At the same structures, 31 r²SCAN barriers differed in VASP by 0.05 eV (root mean square; 6%). Against the RPA at the same structures, 36 barriers of defects with H were on average 12% lower in r²SCAN, and 7 to 8% in HSE06 and DD-PBE0, while HISS's scattered by 12%. For 24 of bare vacancies, the root mean square difference was 5% in HSE06 and DD-PBE0, 10% in r²SCAN and 14% in HISS. ", "lab_check": "We found no measurement of single hops in a film, or of H⁻'s, so only H⁺'s long-range diffusion was tested. For H⁺ in crystalline In₂O₃, HSE06's diffusivity at 450 °C was 6 times the measured one, within our bar of 30 times, but its activation energy was 44% (0.21 eV) too high, which misses our bar of 25%. In amorphous InGaZnO₄, HSE06's diffusivity (a geometric mean of eight cells) was off from four measured ones by a factor of 12 (from the logarithms' root mean square), within the bar of 30, being about 12 times too low at 100 °C and 19 times too high at 400. Its activation energy was 54% (0.44 eV) over the slope through those four, which misses the bar of 25%, and the other methods' were 46 to 68% over. The search was widened after the first comparison, in which HSE06 had a factor of 14 and 61%. The four are from one study, by way of a later paper's figure, of films rich in H whose ratio we took to be 1:1:1, and don't lie on one line: deuterium's slope up to 200 °C is 0.89 eV, and H's from 300 °C is 1.29. In crystalline ZnO, where we set no bar as measured slopes disagree, HSE06's diffusivity at 300 °C was about 85 times two measured ones, which traps may lower. Models of films' anneals and transistors' drift that were built on like calculations have missed their tests against measurements.", "cell": {"atoms": "In32 Ga16 Zn24 O96", "side_Å": 13.03, "film's_density_g/cm³": 6.04}, "site": "cell 6, site 86, an O that was chosen at random, apart from its cell's others", "charges": [{"charge": "+1", "start": {"hydrogen_is": "a hydroxyl", "hydrogen": [{"nearest_O_Å": 0.995, "next_O_Å": 1.77, "between_those_O_Å": 2.75, "nearest_O's_metals": "Ga at 1.89 Å (5 O), Zn at 1.93 Å (4 O)", "Bader_charge_e": 0.62}]}, "search": "18 relaxations at neighbouring places, 44 NEBs and 55 saddles", "hops": [{"hop": "the proton moves to another O", "saddles_on_the_way": 1, "H_moves_Å": [0.71], "film's_change": {"furthest_move": "Ga by 0.81 Å", "move_over_0.5_Å": "1 Ga", "bonds_broken": "1 Ga–O", "bonds_made": "1 Ga–O"}, "saddle": {"its_unstable_mode_moves_most": "H", "hydrogen": [{"nearest_O_Å": 1.108, "next_O_Å": 1.4, "between_those_O_Å": 2.5, "nearest_O's_metals": "Ga at 1.88 Å (4 O), Zn at 2.20 Å (5 O), In at 2.38 Å (6 O)", "Bader_charge_e": 0.63}], "atoms_within_3.5_Å_of_the_moving_H_xyz": "H 0.00 0.00 0.00; O -0.98 0.39 0.34; O 1.27 -0.54 -0.22; Ga -2.28 -0.88 -0.13; Ga 1.98 -0.53 1.47; Zn 2.24 0.66 -1.30; O 1.44 1.34 1.96; In -0.49 0.81 2.63; O 0.54 -1.19 2.55; Zn -1.84 2.04 -0.84; Zn 0.67 2.91 0.78; O -0.72 1.63 -2.53; O 1.90 2.54 -0.65; O -2.19 -2.40 0.91; O -2.58 -1.14 -1.90", "imaginary_wavenumber_cm⁻¹": 162}, "end": {"hydrogen_is": "a hydroxyl", "hydrogen": [{"nearest_O_Å": 0.983, "next_O_Å": 2.0, "between_those_O_Å": 2.95, "nearest_O's_metals": "Ga at 1.91 Å (4 O), Zn at 2.28 Å (5 O), In at 2.44 Å (6 O)", "Bader_charge_e": 0.61}]}, "end_over_the_start_eV": {"r²SCAN": 0.05, "HSE06": 0.08, "DD-PBE0": 0.08, "HISS": 0.11, "HSE06, relaxed": 0.07}, "barrier_eV": {"r²SCAN": 0.31, "HSE06": 0.33, "DD-PBE0": 0.34, "HISS": 0.4, "HSE06, relaxed": 0.33}, "barrier's_range_across_methods": {"eV": 0.09, "percent_of_their_mean": 26}, "zero-point_change_eV": -0.09, "rates": {"100 °C": {"prefactor_THz": 71.0, "log10_of_the_rate_per_second": {"r²SCAN": 9.7, "HSE06": 9.3, "DD-PBE0": 9.2, "HISS": 8.5, "HSE06, relaxed": 9.3}, "range_in_decades": 1.2, "H's_rate_over_D's": 2.1}, "250 °C": {"prefactor_THz": 35.0, "log10_of_the_rate_per_second": {"r²SCAN": 10.6, "HSE06": 10.3, "DD-PBE0": 10.2, "HISS": 9.7, "HSE06, relaxed": 10.3}, "range_in_decades": 0.8, "H's_rate_over_D's": 1.7}, "400 °C": {"prefactor_THz": 23.0, "log10_of_the_rate_per_second": {"r²SCAN": 11.1, "HSE06": 10.9, "DD-PBE0": 10.8, "HISS": 10.4, "HSE06, relaxed": 10.9}, "range_in_decades": 0.7, "H's_rate_over_D's": 1.5}}}, {"hop": "the proton moves to another O", "saddles_on_the_way": 2, "at_the_highest": "H turns on its O", "H_moves_Å": [3.33], "film's_change": {"furthest_move": "Zn by 1.35 Å", "move_over_0.5_Å": "1 Zn, 1 Ga and 1 O", "bonds_broken": "1 Ga–O and 1 Zn–O", "bonds_made": "2 Ga–O and 1 Zn–O"}, "saddle": {"its_unstable_mode_moves_most": "H", "hydrogen": [{"nearest_O_Å": 0.98, "next_O_Å": 1.92, "between_those_O_Å": 2.65, "nearest_O's_metals": "Ga at 1.90 Å (5 O), Zn at 1.95 Å (4 O)", "Bader_charge_e": 0.58}], "atoms_within_3.5_Å_of_the_moving_H_xyz": "H 0.00 0.00 0.00; O 0.27 -0.87 -0.35; O 0.18 0.71 1.77; Zn -0.20 0.12 -1.97; Ga 0.79 -1.18 1.44; O 0.39 1.87 -0.95; O -2.42 0.01 0.19; Zn -0.67 2.43 0.52; In -1.84 0.24 2.29; O -0.75 -1.80 2.35; O 2.56 -0.67 1.94; O 3.07 0.40 -1.57; O -1.85 1.02 -2.75", "imaginary_wavenumber_cm⁻¹": 358}, "end": {"hydrogen_is": "a hydroxyl", "hydrogen": [{"nearest_O_Å": 0.978, "next_O_Å": 2.09, "between_those_O_Å": 3.04, "nearest_O's_metals": "Zn at 2.09 Å (4 O), Zn at 2.11 Å (4 O), In at 2.17 Å (5 O)", "Bader_charge_e": 0.59}]}, "end_over_the_start_eV": {"r²SCAN": 0.26, "HSE06": 0.34, "DD-PBE0": 0.36, "HISS": 0.51, "HSE06, relaxed": 0.33}, "barrier_eV": {"r²SCAN": 1.28, "HSE06": 1.33, "DD-PBE0": 1.35, "HISS": 1.5, "HSE06, relaxed": 1.33}, "barrier's_range_across_methods": {"eV": 0.23, "percent_of_their_mean": 17}, "zero-point_change_eV": -0.07, "rates": {"100 °C": {"prefactor_THz": 190.0, "log10_of_the_rate_per_second": {"r²SCAN": -3.0, "HSE06": -3.7, "DD-PBE0": -4.0, "HISS": -6.0, "HSE06, relaxed": -3.6}, "range_in_decades": 3.1, "H's_rate_over_D's": 1.2}, "250 °C": {"prefactor_THz": 160.0, "log10_of_the_rate_per_second": {"r²SCAN": 1.9, "HSE06": 1.4, "DD-PBE0": 1.2, "HISS": -0.3, "HSE06, relaxed": 1.4}, "range_in_decades": 2.2, "H's_rate_over_D's": 1.2}, "400 °C": {"prefactor_THz": 150.0, "log10_of_the_rate_per_second": {"r²SCAN": 4.6, "HSE06": 4.2, "DD-PBE0": 4.1, "HISS": 2.9, "HSE06, relaxed": 4.2}, "range_in_decades": 1.7, "H's_rate_over_D's": 1.2}}}, {"hop": "the proton moves to another O", "saddles_on_the_way": 2, "H_moves_Å": [3.33], "film's_change": {"furthest_move": "Zn by 0.78 Å", "move_over_0.5_Å": "2 Zn, 6 O and 1 Ga", "bonds_broken": "1 In–O, 2 Ga–O and 2 Zn–O", "bonds_made": "1 In–O, 3 Ga–O and 1 Zn–O"}, "saddle": {"its_unstable_mode_moves_most": "H", "hydrogen": [{"nearest_O_Å": 1.153, "next_O_Å": 1.29, "between_those_O_Å": 2.39, "nearest_O's_metals": "Ga at 1.86 Å (4 O), Zn at 1.97 Å (4 O), In at 2.58 Å (6 O)", "Bader_charge_e": 0.62}], "atoms_within_3.5_Å_of_the_moving_H_xyz": "H 0.00 0.00 0.00; O 0.94 -0.66 -0.11; O -1.10 0.43 0.52; In -0.16 -0.29 2.19; Zn 0.01 -1.76 -1.46; Ga 2.63 0.10 -0.25; Ga -1.72 2.06 -0.02; O -1.83 -1.47 -1.53; O -1.04 -2.19 1.53; O 2.34 1.92 0.11; In -2.76 -1.76 0.26; O -2.23 1.69 -1.74; O 0.87 1.61 2.78; In 1.17 -3.07 1.19", "imaginary_wavenumber_cm⁻¹": 603}, "end": {"hydrogen_is": "a hydroxyl", "hydrogen": [{"nearest_O_Å": 0.994, "next_O_Å": 1.71, "between_those_O_Å": 2.69, "nearest_O's_metals": "Ga at 1.93 Å (5 O), In at 2.10 Å (6 O)", "Bader_charge_e": 0.61}]}, "end_over_the_start_eV": {"r²SCAN": 0.54, "HSE06": 0.56, "DD-PBE0": 0.56, "HISS": 0.58, "HSE06, relaxed": 0.57}, "barrier_eV": {"r²SCAN": 1.3, "HSE06": 1.37, "DD-PBE0": 1.39, "HISS": 1.52, "HSE06, relaxed": 1.38}, "barrier's_range_across_methods": {"eV": 0.22, "percent_of_their_mean": 16}, "zero-point_change_eV": -0.14, "rates": {"100 °C": {"prefactor_THz": 2400.0, "log10_of_the_rate_per_second": {"r²SCAN": -2.2, "HSE06": -3.2, "DD-PBE0": -3.5, "HISS": -5.2, "HSE06, relaxed": -3.3}, "range_in_decades": 3.0, "H's_rate_over_D's": 3.4}, "250 °C": {"prefactor_THz": 810.0, "log10_of_the_rate_per_second": {"r²SCAN": 2.3, "HSE06": 1.7, "DD-PBE0": 1.5, "HISS": 0.2, "HSE06, relaxed": 1.6}, "range_in_decades": 2.1, "H's_rate_over_D's": 2.4}, "400 °C": {"prefactor_THz": 470.0, "log10_of_the_rate_per_second": {"r²SCAN": 4.9, "HSE06": 4.4, "DD-PBE0": 4.2, "HISS": 3.3, "HSE06, relaxed": 4.3}, "range_in_decades": 1.6, "H's_rate_over_D's": 2.0}}}]}, {"charge": "−1", "start": {"hydrogen_is": "H on metal", "hydrogen": [{"nearest_O_Å": 2.602, "its_metals": "Zn at 1.58 Å (3 O), In at 2.01 Å (5 O)", "Bader_charge_e": -0.42}]}, "search": "22 relaxations at neighbouring places, 14 NEBs and 15 saddles", "ionising": "It can give electrons to the conduction band, as it becomes a hydroxyl. In r²SCAN the lowest such way found has its top 0.97 eV over the start. That is only an upper bound, and has no rate, since the band lies well over its true edge at this k-point. That way is lower than any hop that was found at this charge, so in r²SCAN it would probably ionise first.", "hops": [{"hop": "H moves among the metals", "saddles_on_the_way": 1, "H_moves_Å": [3.22], "film's_change": {"furthest_move": "O by 2.01 Å", "move_over_0.5_Å": "1 O and 4 Zn", "bonds_broken": "1 Ga–O and 4 Zn–O", "bonds_made": "1 Ga–O and 3 Zn–O"}, "saddle": {"its_unstable_mode_moves_most": "H", "hydrogen": [{"nearest_O_Å": 2.362, "its_metals": "Zn at 1.59 Å (4 O)", "Bader_charge_e": -0.36}], "atoms_within_3.5_Å_of_the_moving_H_xyz": "H 0.00 0.00 0.00; Zn 1.57 0.08 0.22; O -1.47 1.51 -1.07; O 1.84 -0.40 -1.78; O -1.60 0.09 2.04; In 0.21 2.59 -0.67; O 1.53 2.13 0.97; O 1.98 -1.36 1.50; Zn -2.29 1.54 0.78; In 0.40 -1.51 -2.84; Ga -2.66 -1.27 1.43; Zn 0.31 2.52 2.36; O -1.07 3.13 1.07; O -3.04 -1.69 -0.30", "imaginary_wavenumber_cm⁻¹": 152}, "end": {"hydrogen_is": "H on metal", "hydrogen": [{"nearest_O_Å": 2.524, "its_metals": "Zn at 1.77 Å (4 O), In at 2.03 Å (5 O)", "Bader_charge_e": -0.48}]}, "end_over_the_start_eV": {"r²SCAN": 0.11, "HSE06": 0.19, "DD-PBE0": 0.22, "HISS": 0.42, "HSE06, relaxed": 0.18}, "barrier_eV": {"r²SCAN": 1.02, "HSE06": 1.08, "DD-PBE0": 1.09, "HISS": 1.17, "HSE06, relaxed": 1.08}, "barrier's_range_across_methods": {"eV": 0.15, "percent_of_their_mean": 14}, "zero-point_change_eV": -0.05, "rates": {"100 °C": {"prefactor_THz": 70.0, "log10_of_the_rate_per_second": {"HSE06": -0.8, "DD-PBE0": -0.9, "HISS": -1.9, "HSE06, relaxed": -0.8}, "range_in_decades": 1.1, "H's_rate_over_D's": 1.4}, "250 °C": {"prefactor_THz": 56.0, "log10_of_the_rate_per_second": {"HSE06": 3.3, "DD-PBE0": 3.2, "HISS": 2.5, "HSE06, relaxed": 3.3}, "range_in_decades": 0.8, "H's_rate_over_D's": 1.2}, "400 °C": {"prefactor_THz": 50.0, "log10_of_the_rate_per_second": {"HSE06": 5.6, "DD-PBE0": 5.5, "HISS": 5.0, "HSE06, relaxed": 5.6}, "range_in_decades": 0.6, "H's_rate_over_D's": 1.2}}, "notes": ["At the saddle, in r²SCAN, the highest filled level lies over the conduction edge or within 0.3 eV of it, so in a larger cell the band may take its electrons."]}, {"hop": "H moves among the metals", "saddles_on_the_way": 2, "H_moves_Å": [4.61], "film's_change": {"furthest_move": "O by 1.83 Å", "move_over_0.5_Å": "5 O and 1 Zn", "bonds_broken": "1 In–O, 1 Ga–O and 4 Zn–O", "bonds_made": "2 In–O, 1 Ga–O and 3 Zn–O"}, "saddle": {"its_unstable_mode_moves_most": "H", "hydrogen": [{"nearest_O_Å": 2.333, "its_metals": "Zn at 1.68 Å (3 O), In at 2.18 Å (4 O)", "Bader_charge_e": -0.43}], "atoms_within_3.5_Å_of_the_moving_H_xyz": "H 0.00 0.00 0.00; Zn -0.40 -0.67 -1.49; In 2.16 -0.15 0.24; Ga -0.93 -1.47 1.40; O 1.52 0.06 -1.77; O -1.41 0.26 1.87; O -1.00 -2.14 -0.34; O 1.59 1.61 1.11; Zn 0.68 1.92 -1.60; O -0.96 2.47 -0.73; O 0.81 -1.60 2.13; In 0.15 1.51 2.57"}, "end": {"hydrogen_is": "H on metal", "hydrogen": [{"nearest_O_Å": 2.433, "its_metals": "In at 1.76 Å (4 O), In at 2.26 Å (5 O)", "Bader_charge_e": -0.43}]}, "end_over_the_start_eV": {"r²SCAN": -0.29, "HSE06": -0.33, "DD-PBE0": -0.34, "HISS": -0.35, "HSE06, relaxed": -0.32}, "barrier_eV": {"r²SCAN": 1.17, "HSE06": 1.2, "DD-PBE0": 1.22, "HISS": 1.34, "HSE06, relaxed": 1.21}, "barrier's_range_across_methods": {"eV": 0.17, "percent_of_their_mean": 14}, "notes": ["It has no rates, as the start or the saddle has another imaginary mode, or the saddle none."]}]}], "note_on_the_runs": "A run of rough relaxations has up to four, with the time of all and the steps of the longest.", "run_times": ["rough r²SCAN relaxations of a search, in our DFT code, 11 runs (169 atoms): 178 to 700 s each on 8 vCPUs (AMD EPYC, Intel Xeon).", "rough r²SCAN bands, with their saddles and descents, in our DFT code, 58 runs (169 atoms): 94 to 2,695 s each on 8 vCPUs (AMD EPYC, Intel Xeon).", "r²SCAN saddle search and single point, in our DFT code, 6 runs (169 atoms): 261 to 462 s each on 8 vCPUs (AMD EPYC).", "single points in HSE06, DD-PBE0, HISS, with the search for lower states, in our DFT code, 10 runs (169 atoms): 38 to 130 s each on one H200.", "HSE06 saddle search and single point, in our DFT code, 5 runs (169 atoms): 27 to 39 s each on one H200.", "r²SCAN relaxation and single point, in our DFT code, 5 runs (169 atoms): 187 to 285 s each on 8 vCPUs (AMD EPYC, Intel Xeon).", "HSE06 relaxation and single point, in our DFT code, 5 runs (169 atoms): 21 to 30 s each on one H200.", "the whole cell's rough r²SCAN force constants, by finite differences, in our DFT code, 5 runs (169 atoms): 179 to 205 s each on one H200.", "the whole cell's rough r²SCAN force constants, by finite differences, in our DFT code, 2 runs (169 atoms): 192 to 229 s each on one H100."]}